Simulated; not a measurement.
{"formula": "Ba2BiCoO6", "space_group": "I4/mmm", "property": "relaxed structure and formation energy", "method": {"name": "r²SCAN+U (U = 2.3 eV on Co)", "program": "dft", "known_error": "On oxides and halides with a U in our tests, it missed measured formation enthalpies by 0.03 eV per atom and volumes by 1% on average. Its competing phases and elements may have used any of our builds. Put on one zero, their energies agreed within 0.13 meV per atom in nine of ten, but about one magnetic run in fifty ended in another state."}, "notes": ["The values with spin–orbit coupling rest on a further run, with no atom moved and the spins started along c. All the others leave it out. In our tests on four compounds of Pb, formation energies lay 0.12 eV per atom below measured enthalpies on average without the coupling, and 0.03 below with it.", "The hull is built from a list of measured and predicted phases of these elements, in the same method. Most of those were relaxed by a learned potential and then loosely by DFT, which in a few left the potential's cell as it was.", "The energies of the metals with a U, and of O₂, F₂ and Cl₂, each have a shift that is fitted to measured formation enthalpies.", "A label such as O1 counts that element's sites, in the structure's order.", "The formation energy is relative to bcc Ba, rhombohedral Bi, Co's fitted energy and O₂'s fitted energy.", "Our list of phases has no other structure of this formula, so none was compared.", "Its gap is called direct or indirect in the zone of the magnetic cell, which is twice as large as the crystal's primitive cell and folds its bands.", "In our tests on oxides, the gap in r²SCAN with a U missed measured ones by 0.5 eV on average, and was about as often too wide as too narrow.", "r²SCAN+U can choose the wrong magnetic order, or give one to a crystal that really has none."], "caution": "Some of these results are doubtful; see the notes after them.", "structure": {"cell": {"a": 5.92, "c": 8.066}, "sites": [["Ba", "4d", 0, 0.5, 0.25], ["Bi", "2a", 0, 0, 0], ["Co", "2b", 0, 0, 0.5], ["O", "4e", 0, 0, 0.2686], ["O", "8h", 0.249, 0.249, 0]], "relaxed_in": "r²SCAN+U (U = 2.3 eV on Co)", "before_relaxation": {"source": "a calculated one from the Alexandria database", "space_group": "I4/m", "cell": {"a": 6.031, "c": 8.168}, "sites": [["Ba", "4d", 0, 0.5, 0.25], ["Bi", "2a", 0, 0, 0], ["Co", "2b", 0, 0, 0.5], ["O", "4e", 0, 0, 0.2722], ["O", "8h", 0.2275, 0.269, 0]]}}, "values": {"formation_energy_eV_per_atom": -2.005, "energy_above_hull_meV_per_atom": 15, "band_gap_eV": 0.49, "gap_is_direct": false, "least_direct_gap_eV": 0.79, "density_g_per_cm3": 7.5, "volume_Å3_per_atom": 14.13, "magnetic_order": "antiferromagnetic", "kind_of_order_is_decided_in_this_method": false, "net_moment_μB_per_formula_unit": 0.0, "formation_energy_with_spin_orbit_eV_per_atom": -1.959, "band_gap_with_spin_orbit_eV": 0.5, "dimensions_of_bonding": 3, "is_polar": false, "nearest_neighbours_Å": {"Co–O": 1.87, "Bi–O": 2.08, "Ba–O": 2.91}, "neighbours": {"Ba": "12 O (8 at 2.91 and 4 at 2.96 Å) [BaO₁₂ cuboctahedron]", "Bi": "6 O (4 at 2.08 and 2 at 2.17 Å) [BiO₆ octahedron]", "Co": "6 O (2 at 1.87 and 4 at 2.10 Å, the nearest two 180° apart) [CoO₆ octahedron, uneven bonds]", "O1": "1 Co at 1.87 Å, 1 Bi at 2.17 Å (Co–O–Bi 180°) and 4 Ba at 2.96 Å", "O2": "1 Bi at 2.08 Å, 1 Co at 2.10 Å (Bi–O–Co 180°) and 4 Ba at 2.91 Å"}, "shortest_distances_of_other_pairs_Å": {"Ba–Bi": 3.58, "Ba–Co": 3.58}, "lowest_mixture_of_other_formulas": [{"formula": "BaBiO3", "space_group": "C2/m", "share_of_atoms": 0.5, "formation_energy_eV_per_atom": -2.083, "structure_is_from": "the Materials Project"}, {"formula": "BaCoO3", "space_group": "P6_3/mmc", "share_of_atoms": 0.5, "formation_energy_eV_per_atom": -1.956, "structure_is_from": "the Materials Project"}], "energy_above_that_mixture_meV_per_atom": 15}, "notes_on_the_results": {"notes": ["DFT reaches this structure both by itself and after a learned potential has taken the relaxation's first steps. No distortion of lower symmetry was looked for, except any that an order of spins or orbitals brings, so the crystal may be unstable against one.", "The crystal's relaxation began in space group I4/m with 10 atoms in the primitive cell, and ended within 0.03 Å of the higher symmetry of space group I4/mmm.", "Through its 12 O, Ba shares faces with 6 Ba, 4 Bi and 4 Co, and corners with 12 Ba. Through its 6 O, Bi shares faces with 8 Ba, and corners with 6 Co. Through its 6 O, Co shares faces with 8 Ba, and corners with 6 Bi.", "In its magnetic order, a distortion strains the crystal by up to 0.2%, which is averaged out in the structure that is given.", "Occupations of the d shells' natural orbitals, out of 1 for each spin, with U = 2.3 eV on Co: Co, majority 1.00 × 3, 0.98, 0.96 and minority 1.00, 0.39, 0.19 × 3.", "The electrons with a U may settle in several states, and this is the lowest that a search found in this cell.", "Spin–orbit coupling changes the gap by at most a third, and on average narrows the direct gaps by under a third of the least one, so the bands are taken not to be inverted by it."]}, "run_times": {"relaxation_and_ground_state": ["The learned potential PET-OMat, first guess at the structure, which DFT may not use (10 atoms): 10 s on 4 vCPUs (AMD EPYC).", "r²SCAN+U single point, 12 runs: from 8 s (10 atoms, 192 k-points, light settings) to 47 s (10 atoms, 600 k-points, spin-polarised) on 4 vCPUs (AMD EPYC), summing to 3.3 min.", "r²SCAN+U single point, 4 runs (20 atoms, spin-polarised, light settings): from 12 s (96 k-points) to 19 s (108 k-points) on 16 vCPUs (AMD EPYC), summing to 60 s.", "r²SCAN+U search for the lowest filling of the orbitals, 3 runs (spin-polarised, light settings): from 12 s (20 atoms, 8 k-points) to 36 s (10 atoms, 16 k-points) on 4 vCPUs (AMD EPYC), summing to 83 s.", "r²SCAN+U relaxation, 5 runs: from 14 s (10 atoms, 5×5×5 k-mesh, spin-polarised, 6 steps) to 24 s (20 atoms, 72 k-points, spin-polarised, 7 steps) on 16 vCPUs (AMD EPYC), summing to 96 s.", "r²SCAN+U relaxation (10 atoms, 5×5×5 k-mesh, 6 steps): 20 s on 4 vCPUs (AMD EPYC).", "r²SCAN+U single point with band energies, 4 runs (20 atoms, spin-polarised): from 11 s (36 k-points, bands at 11 k-points) to 37 s (150 k-points, bands at 150 k-points) on 16 vCPUs (AMD EPYC), summing to 85 s.", "r²SCAN+U+SOC single point with band energies, 2 runs (20 atoms, 36 k-points): 30 s (bands at 11 k-points) and 33 s (with a search for the band edges over many further k-points) on 16 vCPUs (AMD EPYC).", "Together these used 1.7 vCPU-hours."]}}